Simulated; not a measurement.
{"formula": "NaMnGeF5", "space_group": "C2/c", "property": "altermagnetism and spin splitting", "method": {"name": "r²SCAN+U (U = 1.7 eV on Mn)", "program": "dft", "known_error": "Its classing of a given order agreed with a second analysis for all 137 antiferromagnets in our tests, and r²SCAN overstated the largest splitting by 40% in the one metal that we set against photoemission (Yang et al., arXiv:2405.12575)."}, "notes": ["These values belong to the calculated collinear order, which may well not be the real one, and another order would have others.", "The remaining notes are on the crystal's structure and ground state.", "In our tests on five chlorides and bromides, the gap in r²SCAN with a U was up to 1.5 eV too narrow. We have tested no fluoride, whose gap may be several eV too narrow.", "r²SCAN+U can choose the wrong magnetic order, or give one to a crystal that really has none."], "caution": "Some of these results are doubtful; see the notes after them.", "structure": {"cell": {"a": 7.931, "b": 8.619, "c": 7.951, "beta": 115.96}, "sites": [["Na", "4e", 0, 0.0568, 0.25], ["Mn", "4c", 0.25, 0.25, 0], ["Ge", "4e", 0, 0.4567, 0.25], ["F", "4e", 0, 0.7917, 0.25], ["F", "8f", 0.0768, 0.2912, 0.1415], ["F", "8f", 0.2217, 0.0045, 0.0309]], "relaxed_in": "r²SCAN+U (U = 1.7 eV on Mn)", "starting_structure": "a calculated one from the Alexandria database"}, "values": {"is_altermagnet": true, "largest_spin_moment_within_a_sphere_μB": 4.29, "wave_type": "d", "mean_splitting_in_the_top_1_eV_of_filled_states_eV": 0.044, "mean_splitting_in_the_bottom_1_eV_of_empty_states_eV": 0.027, "largest_splitting_in_those_filled_states_eV": 0.311, "is_clearly_below_other_sorts_of_order": false, "best_other_order_less_best_altermagnet_meV_per_magnetic_atom": 0.0}, "ground_state": {"method": "r²SCAN+U", "program": "dft", "energy_above_hull_meV_per_atom": 172, "magnetic_order": "antiferromagnetic"}, "notes_on_the_results": {"notes": ["In the calculated order, spins are opposed in all of the Mn–Mn pairs at 4.21 Å and in half at 5.86 Å. The real crystal's pattern can be another.", "It is an altermagnet, of d-wave type. No translation or inversion takes one spin's atoms to the other's, but a twofold rotation does. So the two spins' bands are split, with a sign that changes across two surfaces through Γ. Of the orders that were searched, the best that isn't an altermagnet lies within 0.5 meV per Mn of it, which is too close to rank. That compares the best order of each sort on the structure and k-points of the search's rougher runs, and so leaves out what each gains by relaxing. The two oppose about the same shares of the near pairs of spins, so a list of orders by those shares may show them as one. An order that alternates from cell to cell is no altermagnet. For each of the 5 distinct ways to double the cell, the one that is most like this order was also run, with no atom moved from this order's own relaxed structure. The lowest of those, which alternates across the (010) planes, lies within 0.5 meV per Mn of it, which is too close to rank. The energy that is given for the best other order counts the lowest of the doubled cells too.", "The splittings leave out spin–orbit coupling, and are between each band and the same band of the other spin at its k-point. A mean splitting is over a mesh of 1,009 k-points that is skewed to keep off the planes where symmetry allows no splitting. The largest splitting found in the top 1 eV of the filled states is 0.31 eV, between −0.62 and −0.31 eV from the valence top, at a point near k = (0.1, 0.35, −0.32). Bands are paired in order of energy, which understates a splitting where they cross. Here k is in the reciprocal axes of the conventional cell."]}, "run_times": {"this_property": ["r²SCAN+U single point with band energies (16 atoms, 144 k-points, bands at 504 k-points, spin-polarised): 35 s on 16 vCPUs (AMD EPYC).", "r²SCAN+U single point, 6 runs (spin-polarised): from 15 s (16 atoms, 96 k-points) to 44 s (32 atoms, 48 k-points) on 16 vCPUs (Intel Xeon), summing to 2.8 min.", "Together these used 53 vCPU-minutes."]}}